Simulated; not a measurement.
{"formula": "Mg2MnWO6", "space_group": "R3", "property": "spontaneous polarisation and its reversal", "method": {"name": "r²SCAN+U (U = 1.7 eV on Mn and 3 eV on W), by the Berry phase along a path from a relaxed non-polar structure, at 0 K", "program": "The DFT code, with our own scripts for that structure, the path, the branch and the barrier", "known_error": "In our tests on 22 ferroelectric phases, the polarisation at 0 K was typically 28% from the one measured at finite temperature and usually too high, by half or more in all five with barriers under 5 meV per atom. At worst it was 6.6 times the measured one in SrBi₂Ta₂O₉ and 3.5 times in Sn₂P₂S₆, or 1.9 and 2.3 times other published values, which we took up only after seeing those misses. No measurement tests the barrier or the field."}, "notes": ["The polarisation is the change from the reference, a non-polar structure halfway to the reversed crystal, on the one branch that the Berry phase follows over 10 points of a path from there to the crystal, which are interpolated and not relaxed. It is the charge that this route carries, and one that moves other atoms, or turns whole molecules, can give another size or the opposite sign.", "The reference was relaxed with its symmetry held, and is given with its own axes, origin and order of sites.", "The shifts of the crystal's sites run from the reference to the crystal, and are measured from the mean of the O atoms.", "The ideal field comes from the path's steepest slope of the energy against the polarisation, with the whole crystal turning over at once. Real crystals switch at far lower fields, by moving the walls between domains, if they don't break down first.", "Of five far references that were found, DFT was given only the two that a learned potential, PET-OMat, chose after relaxing each itself. No value here is the potential's.", "References were sought only in the cell of the crystal's magnetic order. An antipolar order that needs a larger cell wasn't tried, and could lie far lower, even below the crystal.", "The values leave out spin–orbit coupling.", "The remaining notes are on the crystal's structure and ground state.", "In our tests on oxides of divalent Mn or Ni, the gap in r²SCAN with a U was mostly too narrow, by up to 1.8 eV.", "With spin–orbit coupling a gap in r²SCAN+U is usually too narrow, so it needn't be nearer the real one than the gap without.", "r²SCAN+U can choose the wrong magnetic order, or give one to a crystal that really has none."], "caution": "Some of these results are doubtful; see the notes after them.", "values": {"spontaneous_polarisation_μC_per_cm2": 84.0, "switching_barrier_upper_bound_meV_per_atom": 82.1, "polar_well_depth_upper_bound_meV_per_atom": 48.9, "ideal_switching_field_upper_bound_MV_per_cm": 57.0, "its_components_along_the_axes_μC_per_cm2": {"c": 84.0}, "quanta_between_branches_μC_per_cm2": {"c": 207}, "shifts_along_the_polarisation_Å": {"Mg1": 1.47, "Mg2": 0.26, "Mn": 0.4, "W": 0.21, "O1": -0.08, "O2": 0.08}, "reference_band_gap_eV": 2.31, "reference_energy_above_the_crystal_meV_per_atom": 48.9, "reference_structure": {"space_group": "R-3", "cell": {"a": 5.277, "c": 13.799}, "sites": [["Mg", "6c", 0, 0, 0.2928], ["Mn", "3a", 0, 0, 0], ["W", "3b", 0, 0, 0.5], ["O", "18f", 0.0065, 0.2927, 0.5849]]}}, "structure": {"cell": {"a": 5.182, "c": 14.025}, "sites": [["Mg", "3a", 0, 0, 0], ["Mg", "3a", 0, 0, 0.4999], ["Mn", "3a", 0, 0, 0.2167], ["W", "3a", 0, 0, 0.7035], ["O", "9b", 0.0035, 0.6424, 0.4338], ["O", "9b", 0.0077, 0.291, 0.6093]], "relaxed_in": "r²SCAN+U (U = 1.7 eV on Mn and 3 eV on W)", "starting_structure": "a calculated one from the Materials Project"}, "ground_state": {"method": "r²SCAN+U", "program": "dft", "energy_above_hull_meV_per_atom": 17, "magnetic_order": "antiferromagnetic"}, "notes_on_the_results": {"notes": ["Those differ slightly, which adds to the error of any difference between the runs, and can by itself fail a check.", "The path has a hump, 50% of the way from the crystal to the reference. It may be far smaller or absent on a better path, and another route could be easier. Without the hump, the barrier would be the reference's own height.", "The path has a gap at every point that was calculated.", "Another reference, in space group R32, lies 403 meV per atom above the crystal. It gives no firm polarisation, since it came out with no gap, or one under 0.15 eV, which in a magnet may be a failing of the calculation. Followed across the little gap that is left, its path gives a polarisation of 123 μC/cm² along −c and a barrier of 403 meV per atom, which are too unsure to be given as values.", "The search went on to far references, which take a large shear, or a shift of over 1.2 Å for some atom or 0.56 Å as a root mean square. Their paths' values are printed only for comparison, since a real crystal may well not switch by so long a route.", "A far one, in space group R32, lies 229 meV per atom above the crystal. Its unrelaxed path's barrier is 593 meV per atom, and it carries 84.0 μC/cm²."]}, "run_times": {"this_property": ["r²SCAN+U relaxation, 7 runs (20 atoms, spin-polarised): from 12 s (108 k-points, 3 steps) to 50 s (60 k-points, 18 steps) on 16 vCPUs (AMD EPYC), summing to 2.4 min.", "r²SCAN+U single point, 4 runs (20 atoms, spin-polarised): from 10 s (196 k-points) to 27 s (500 k-points) on 16 vCPUs (AMD EPYC), summing to 68 s.", "r²SCAN+U single point with band energies, 7 runs (20 atoms, spin-polarised): from 10 s (196 k-points, bands at 7 k-points) to 54 s (500 k-points, bands at 151 k-points) on 16 vCPUs (AMD EPYC), summing to 2.6 min.", "r²SCAN+U single point with Berry-phase polarisation, 25 runs (20 atoms, 5×5×5 k-mesh, spin-polarised): 9 to 16 s each on 16 vCPUs (AMD EPYC), summing to 4.7 min.", "r²SCAN+U single point with Berry-phase polarisation (20 atoms, 5×5×5 k-mesh, spin-polarised): 38 s on 4 vCPUs (AMD EPYC).", "r²SCAN+U single point with Berry-phase polarisation (20 atoms, 5×5×5 k-mesh, spin-polarised): 99 s on 4 vCPUs (AMD EPYC).", "r²SCAN+U single point with Berry-phase polarisation (20 atoms, 5×5×5 k-mesh, spin-polarised): 49 s on 16 vCPUs (AMD EPYC).", "The learned potential PET-OMat, screening of polarisation-switching paths (20 atoms, 5 paths): 56 s on 4 vCPUs (AMD EPYC).", "Together these used 3.3 vCPU-hours."]}}